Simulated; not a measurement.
{"subject": "Ge with Te on 0.781% of the Ge sites (3.4×10²⁰ cm⁻³)", "series": ["Dopants on 0.781% of the Ge sites of Ge (3.4×10²⁰ cm⁻³)", "Te in Ge"], "host": {"name": "Ge", "space_group": "Fd-3m", "conventional_vectors_ang": {"a": [5.676, 0.0, 0.0], "b": [0.0, 5.676, 0.0], "c": [0.0, 0.0, 5.676]}, "about": "Its lattice was relaxed beforehand in our DFT code, with r²SCAN. Its conduction edge is taken at L, whose valleys hold nearly all of its electrons, though at this lattice most of these methods put the valley at Γ a little lower.", "conduction_edge_at": "L", "valence_edge_at": "Γ"}, "cell": {"about": "One neutral dopant in a periodic cell with the undoped lattice, so the dopants form an ordered array, all of them substitutional, with no pairs, clusters or compensating defects. It doesn't show whether so much can be dissolved, or how much of it would be active in a real sample. In particular, one neutral dopant can't form a negative DX centre by taking another's electron.", "formula": "Ge127Te", "nearest_dopants_apart_ang": 16.1, "vectors_ang": [[0.0, 11.353, 11.353], [11.353, 0.0, 11.353], [11.353, 11.353, 0.0]]}, "structure": {"method": "r²SCAN in VASP 6.6.1 (our patched build), on a k-mesh of 3×3×3, through Γ, with our own optimiser. PBEsol first relaxed 6 starts with no symmetry in a cell of 64 atoms: the dopant on its site, with its neighbours moved out or in, with a bond broken in either of two ways, and shaken. r²SCAN then relaxed the lowest few there, each with the symmetry that it nearly had, and the best once more with no symmetry and a bond stretched. The lowest, and up to three others that might be lower at this concentration, were then relaxed in this cell. A form with less symmetry is taken only if it's lower by about 0.03 eV. In r²SCAN, a dopant whose valence differs from the replaced atom's began with a moment, and unless one is given lost it, or was lower without it. A hybrid's own relaxation, which wasn't run, might trap a carrier that this leaves free.", "known_error": "The search can miss a lower form for a dopant with two or more spare electrons. ", "site": "Ge site, beside 4 Ge", "point_group": "-43m", "keeps_the_site's_symmetry": true, "dopant's_move_ang": 0.0, "bonds_ang": ["Ge 2.725", "Ge 2.725", "Ge 2.725", "Ge 2.725"], "the_replaced_atom's_bonds_ang": ["Ge 2.458", "Ge 2.458", "Ge 2.458", "Ge 2.458"], "atoms_near_the_dopant_ang": ["Te 0.000 0.000 0.000", "Ge -1.573 1.573 1.573", "Ge 1.573 -1.573 1.573", "Ge -1.573 -1.573 -1.573", "Ge 1.573 1.573 -1.573", "Ge 2.878 2.878 0.027", "Ge -2.878 -2.878 0.027", "Ge 2.878 0.027 2.878", "Ge -0.027 -2.878 2.878", "Ge -2.878 0.027 -2.878", "Ge -0.027 2.878 -2.878", "Ge 0.027 2.878 2.878", "Ge -2.878 -0.027 2.878", "Ge -2.878 2.878 -0.027", "Ge 0.027 -2.878 -2.878", "Ge 2.878 -0.027 -2.878", "Ge 2.878 -2.878 -0.027"]}, "lattice_strain": {"method": "r²SCAN in VASP 6.6.1 (our patched build): the doped cell's stress, less the undoped cell's and corrected for the plane waves' cutoff and the forces left on its atoms, over the host's stiffness. This is the strain that would free the cell, to first order, averaged over the dopant's orientations. It includes the free carriers' own effect. The bands below are at the undoped lattice, and the gap's further change is the undoped host's under this strain, in r²SCAN.", "known_error": "Against measured lattices, for 17 dopants in Si, Ge, diamond, GaAs, GaSb and two oxides, the median error in the strain over the dopants' density was 0.25 Å³, or 9%, with every sign right, which passed our check. In those oxides, Nb's in SrTiO₃ was 1% too large, and Sn's in In₂O₃ 37% too small. It has no layered host. ", "mean_linear_strain_percent": 0.285, "linear_strain_over_the_dopants'_density_ang3": 8.35, "gap's_further_change_eV": -0.029}, "bands": {"method": "Each method is a self-consistent run in VASP 6.6.1 (our patched build) on the structure above, with a Gaussian smearing of 0.08 eV and no spin–orbit coupling. Our own script unfolds its orbitals by projecting them on the host's Bloch states. A doped cell's band edge is where most of the weight of the host's edge state has gone, so the dopant's own states may lie in the gap beyond it. Where the dopant splits degenerate states, an edge or valley is the mean of those that fold onto one k-point of the cell. Changes are from the same cell with no dopant, and an edge's own shift is against the mean potential at the cores of the host's atoms beyond the dopant's neighbours. A share on an atom is that of the weight within all the atoms' spheres. Carriers count as free where over half of their orbital (or 35%, if that gives a whole number of them) lies on the host's few states nearest the edge, or nearly all on its nearest dozen, and the edge itself holds some. Two filled orbitals that share one such state evenly count as one. The plane waves reach 330 eV, with the PAW files Ge_GW and Te_GW.", "known_error": "Which of a dopant's carriers are bound, and its own levels, weren't checked against measurements, and one dopant in a cell can't be a mixture of charge states. Mo on 6.25% of In₂O₃'s In sites has no free electrons here in HSE06, though measured Mo-doped films have 2 to 5×10²⁰ cm⁻³. In our tests on F in ZnO and Al in Si, a cutoff of 620 eV with finer grids moved the meta-GGAs' change of gap, Fermi level and mass by at most 1%. For Al in 54 atoms of Si, a finer k-mesh moved HSE06's by 3%, 1% and under 1%. The array's shape matters. For 147 dopants in two shapes of cell, scaled to one concentration, r²SCAN's change of gap differed by a median of 0.012 eV (28% of it), and for one in ten by over 0.04 eV, or more than its own size.", "HSE06, a screened hybrid": {"k_mesh": "2×2×2, through Γ", "spin": "It was run without spin.", "outcome": "The run's coarse k-mesh counts 2.00 free electrons for each dopant, but our finer estimate is unreliable here, so they are given no number, Fermi level or mass.", "undoped_gap_eV": 0.736, "gap_change_eV": -0.05, "conduction_edge": {"shift_eV": -0.108, "weight_kept_percent": 91, "on_the_dopant_percent": 2.1, "split_between": [{"shift_eV": -0.364, "weight_percent": 15}, {"shift_eV": -0.058, "weight_percent": 74}, {"shift_eV": 0.229, "weight_percent": 7}]}, "valence_edge": {"shift_eV": -0.058, "weight_kept_percent": 98, "on_the_dopant_percent": 1.0}, "next_valleys": [{"band": "conduction", "at": "Γ", "from_the_edge_when_undoped_eV": -0.041, "change_eV": 0.027}, {"band": "conduction", "at": "0.81 of the way from Γ to X", "from_the_edge_when_undoped_eV": 0.322, "change_eV": -0.051}], "notes": ["In this method the undoped conduction band has another state 0.03 eV further into the gap than the edge that is followed, and so a narrower gap than is given."]}, "r²SCAN, a meta-GGA": {"k_mesh": "5×5×5, through Γ", "spin": "It was started with a moment, and lost it.", "outcome": "The dopant mixes so strongly with the host's conduction band that its electrons are neither clearly free nor clearly bound, so they are given no number, Fermi level or mass.", "undoped_gap_eV": 0.448, "gap_change_eV": -0.022, "conduction_edge": {"shift_eV": -0.073, "weight_kept_percent": 93, "on_the_dopant_percent": 1.9, "split_between": [{"shift_eV": -0.274, "weight_percent": 15}, {"shift_eV": -0.031, "weight_percent": 74}]}, "valence_edge": {"shift_eV": -0.052, "weight_kept_percent": 98, "on_the_dopant_percent": 1.1}, "next_valleys": [{"band": "conduction", "at": "Γ", "from_the_edge_when_undoped_eV": -0.062, "change_eV": 0.024}, {"band": "conduction", "at": "0.81 of the way from Γ to X", "from_the_edge_when_undoped_eV": 0.346, "change_eV": -0.051}], "notes": ["In this method the undoped conduction band has another state 0.06 eV further into the gap than the edge that is followed, and so a narrower gap than is given."]}, "TASK, a meta-GGA made for band gaps": {"k_mesh": "5×5×5, through Γ", "spin": "It was started with a moment, and lost it.", "outcome": "The dopant mixes so strongly with the host's conduction band that its electrons are neither clearly free nor clearly bound, so they are given no number, Fermi level or mass.", "undoped_gap_eV": 0.785, "gap_change_eV": -0.031, "conduction_edge": {"shift_eV": -0.085, "weight_kept_percent": 92, "on_the_dopant_percent": 2.0, "split_between": [{"shift_eV": -0.329, "weight_percent": 15}, {"shift_eV": -0.035, "weight_percent": 74}]}, "valence_edge": {"shift_eV": -0.053, "weight_kept_percent": 99, "on_the_dopant_percent": 1.1}, "next_valleys": [{"band": "conduction", "at": "Γ", "from_the_edge_when_undoped_eV": -0.077, "change_eV": 0.031}, {"band": "conduction", "at": "0.81 of the way from Γ to X", "from_the_edge_when_undoped_eV": 0.439, "change_eV": -0.098}], "notes": ["In this method the undoped conduction band has another state 0.08 eV further into the gap than the edge that is followed, and so a narrower gap than is given."]}, "LAK, a meta-GGA made for gaps and bonding": {"k_mesh": "5×5×5, through Γ", "spin": "It was started with a moment, and lost it.", "outcome": "The dopant mixes so strongly with the host's conduction band that its electrons are neither clearly free nor clearly bound, so they are given no number, Fermi level or mass.", "undoped_gap_eV": 0.754, "gap_change_eV": -0.031, "conduction_edge": {"shift_eV": -0.077, "weight_kept_percent": 91, "on_the_dopant_percent": 2.3, "split_between": [{"shift_eV": -0.331, "weight_percent": 14}, {"shift_eV": -0.032, "weight_percent": 77}, {"shift_eV": 0.213, "weight_percent": 7}]}, "valence_edge": {"shift_eV": -0.046, "weight_kept_percent": 99, "on_the_dopant_percent": 1.0}, "next_valleys": [{"band": "conduction", "at": "Γ", "from_the_edge_when_undoped_eV": 0.032, "change_eV": 0.016}, {"band": "conduction", "at": "0.81 of the way from Γ to X", "from_the_edge_when_undoped_eV": 0.3, "change_eV": -0.056}]}, "agreement": "At the undoped lattice the gap narrows in HSE06, r²SCAN, TASK and LAK."}, "run_times": ["PBEsol relaxation of a doped cell in VASP, 6 runs (64 atoms): 140 to 529 s each on 8 vCPUs (AMD EPYC, Intel Xeon).", "r²SCAN relaxation of a doped cell in VASP, 2 runs (64 atoms): 631 to 1,078 s each on 16 vCPUs (AMD EPYC).", "r²SCAN relaxation of a doped cell in VASP, 3 runs (64 to 128 atoms): 758 to 870 s each on 32 vCPUs (AMD EPYC).", "r²SCAN bands of the doped cell in VASP, 2 runs (128 atoms): 1,034 to 1,580 s each on 32 vCPUs (AMD EPYC).", "r²SCAN stress of the doped cell in VASP (128 atoms): 3,894 s on 32 vCPUs (Intel Xeon).", "r²SCAN stress of the undoped cell in VASP (128 atoms): 1,614 s on 32 vCPUs (Intel Xeon).", "r²SCAN bands of the undoped cell in VASP (128 atoms): 1,550 s on 32 vCPUs (Intel Xeon).", "r²SCAN bands of the undoped cell with carriers in a uniform background in VASP (128 atoms): 1,378 s on 32 vCPUs (AMD EPYC).", "TASK bands of the doped cell in VASP (128 atoms): 3,459 s on 32 vCPUs (AMD EPYC).", "TASK bands of the undoped cell in VASP (128 atoms): 1,480 s on 32 vCPUs (Intel Xeon).", "TASK bands of the undoped cell with carriers in a uniform background in VASP (128 atoms): 1,607 s on 32 vCPUs (AMD EPYC).", "LAK bands of the doped cell in VASP (128 atoms): 3,649 s on 32 vCPUs (AMD EPYC).", "LAK bands of the undoped cell in VASP (128 atoms): 1,984 s on 32 vCPUs (AMD EPYC).", "LAK bands of the undoped cell with carriers in a uniform background in VASP (128 atoms): 1,395 s on 32 vCPUs (AMD EPYC).", "HSE06 bands of the doped cell in VASP (128 atoms): 16,294 s on 32 vCPUs (AMD EPYC).", "HSE06 bands of the undoped cell in VASP (128 atoms): 13,638 s on 32 vCPUs (AMD EPYC).", "HSE06 bands of the undoped cell with carriers in a uniform background in VASP (128 atoms): 14,187 s on 32 vCPUs (AMD EPYC)."]}